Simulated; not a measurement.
{"formula": "Hf2AsPS2", "space_group": "Imm2", "property": "optical response and colour of a metal", "method": {"name": "r²SCAN", "program": "dft", "known_error": "In our tests on 21 metals, its reflectance near 633 nm missed the measured one by 4 percentage points in the median, but by 19 to 28 in copper, TiN and AuAl₂, and in an earlier test by 38 in VN."}, "notes": ["The spectrum is that of independent particles, without local fields or spin–orbit coupling. The free electrons' damping isn't calculated, but taken as 0.1 eV. The transitions between bands are smeared by 0.1 eV, and their lifetimes, which would smooth peaks and dips, are left out.", "The lowest plasmon is taken as the first energy at which ε₁ rises through zero with an ε₂ under 2, or under 5 if that zero is sharp. The strongest peak of energy loss can lie far higher. Over 8 eV ε₁ often grazes zero, so the plasmon can be many eV wide, and another zero could have counted. Its energy hasn't been tested against measurement."], "values": {"unscreened_plasma_energy_of_free_electrons_eV": 1.74, "least_unscreened_plasma_energy_over_polarisations_eV": 0.77, "polarisation_of_plasmon_and_onset": "along a", "lowest_plasmon_eV": 20.67, "interband_onset_eV": null, "reflectance_percent": {"450 nm": 42, "550 nm": 40, "633 nm": 35, "650 nm": 34}, "permittivity_at_633_nm": {"ε1": 16, "ε2": 6.7}, "dip_in_reflectance": {"wavelength_nm": 720, "reflectance_percent": 33}, "interband_ε2": {"0.5 eV": 20, "0.75 eV": 9.1, "1 eV": 7.4, "1.25 eV": 6.4, "1.5 eV": 5.7, "2 eV": 7.0, "3 eV": 13, "5 eV": 12}, "colour_CIELAB": {"L*": 69, "a*": -4, "b*": -3, "C*": 5}, "sunlight_absorbed_by_an_opaque_piece_percent": 59, "daylight_through_a_10_nm_film_percent": 40, "width_of_hyperbolic_range_eV": 0.33, "absorption_of_a_small_sphere_in_water_um2_per_um3": {"400 to 700 nm": 6.9, "700 to 1350 nm": 6.2}, "mean_interband_ε2_from_800_to_2500_nm": 8.3}, "structure": {"cell": {"a": 3.576, "b": 12.307, "c": 4.982}, "sites": [["Hf", "4d", 0, 0.3643, 0], ["As", "2a", 0, 0, 0.2187], ["P", "2a", 0, 0, 0.7529], ["S", "4d", 0, 0.2867, 0.5005]], "relaxed_in": "r²SCAN", "starting_structure": "a calculated one from the Open Quantum Materials Database"}, "ground_state": {"method": "r²SCAN", "program": "dft", "energy_above_hull_meV_per_atom": 1, "magnetic_order": "none"}, "notes_on_the_results": {"notes": ["A reflectance is a flat surface's at normal incidence, and the colour is that of its mirror reflection in daylight. They and ε are means over polarisations. The film is free-standing, and the sunlight is AM1.5G. The sphere is far smaller than the wavelength, and a value for a range is a mean over photon energy. The dip is the lowest clear local minimum from 390 to 750 nm, and its place is only rough.", "The crystal is so anisotropic that the film is calculated from the whole tensor of ε, and not from its mean. The film's value is the daylight that passes through flat grains which are much wider than the wavelength, averaged over all their orientations, for unpolarised light that falls face on. A single crystal 10 nm thick would pass 29 to 52%, depending on its orientation. A film whose grains are far smaller than its thickness would pass 34%, by Bruggeman's effective medium. We haven't tested either model of the grains against a measured film, and grains of a size between them can give a value outside both.", "The free electrons' plasma energy is 1.74 eV (2.8 along a, 0.8 along b and 1.0 along c). The plasmon is given for light polarised along a, where the crystal conducts best. That polarisation's ε₁ first rises through zero at 1.47 eV, but with an ε₂ of 5.2 that is too damped to count as a plasmon. The lowest zero that is sharp, or has little loss, is the plasmon at 20.67 eV.", "Up to 8 eV, the mean ε₂ of the transitions between bands has a local peak of 16 at 2.4 eV. For light polarised along a, the ε₂ of the transitions between bands is already over 1 at 0.3 eV, the lowest energy that is looked at, so no onset is given. A clear window, in which it stays under 1 just above the plasmon, is looked for only where the plasmon lies under 5 eV.", "At 633 nm, by axis, ε is 6.7 + 2.6i along a, 12 + 6.0i along b and 28 + 12i along c. Depending on the polarisation, it reflects 22% along a, 34% along b and 49% along c, a contrast of 27 points.", "Between 0.5 and 5 eV, a small sphere of it in water absorbs with its most prominent peak at 1.41 eV, where its cross-section for each volume is 8.5 μm² per μm³ and ε is −0.83 + 5.8i for the polarisation that absorbs most. By 5 eV that cross-section has risen further, to 37. The sphere's plasmon needs ε₁ near −3.5 and a small ε₂.", "From 0.48 eV to 0.81 eV the crystal is hyperbolic: ε₁ is negative for one polarisation and positive for another, and in both larger in size than ε₂. The loss matters least at 0.64 eV, where ε is −34 + 22i along a, 16 + 9.2i along b and 16 + 4.5i along c. Its lower end is set by the negative ε₁, and just beyond it ε is −61 + 64i along a. Its upper end is set by the negative ε₁, and just beyond it ε is −15 + 15i along a."]}, "run_times": {"this_property": ["r²SCAN single point with independent-particle optics (6 atoms, 560 k-points, 140-point k-mesh for the optics, 86 bands, k·p interpolation between the k-points): 56 s on 4 vCPUs (AMD EPYC)."]}}